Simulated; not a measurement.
{"formula": "WFeRu2", "space_group": "P4/mmm", "property": "electric field gradients and quadrupole couplings", "method": {"name": "r²SCAN", "program": "dft", "known_error": "In our tests on 74 crystals, none a known magnet or with a U, 83 quadrupole couplings lay typically 10% from the measured ones, but small ones can be far off, and in four salts with nearly degenerate d orbitals Fe's Mössbauer splittings were mostly 1.6 to 3 times too large."}, "notes": ["The gradients are for atoms at rest. Vzz is the tensor's principal value of largest size. A coupling is the size of eQVzz/h, for the isotope's tabulated quadrupole moment Q (Stone, IAEA, INDC(NDS)-0833, 2021).", "Spin–orbit coupling is left out, which can move the gradients at and beside W. In our tests it moved some heavy elements' by next to nothing, and Bi's in Bi₂Se₃ by over half.", "The gradients are those of the magnetic state, whose order, uneven filling of the orbitals or slight distortion can give a site a gradient or an asymmetry that the structure's symmetry forbids. Where it makes a site's atoms differ, the largest is given. An NQR line leaves out the hyperfine field of that order, which would split it.", "The remaining notes are on the crystal's structure and ground state.", "r²SCAN puts the magnetic metals Cr, Fe and Co too low in energy beside many of their compounds, so one that has been made can seem unstable, most of all where that element is among its competing phases.", "r²SCAN can give a metal moments that are too large, or that the real one lacks, and can choose the wrong order."], "caution": "Some of these results are doubtful; see the notes after them.", "structure": {"cell": {"a": 3.921, "c": 3.563}, "sites": [["W", "1a", 0, 0, 0], ["Fe", "1c", 0.5, 0.5, 0], ["Ru", "2e", 0, 0.5, 0.5]], "relaxed_in": "r²SCAN", "starting_structure": "a calculated one from the Alexandria database"}, "values": {"sites": {"W": {"Vzz_1e21_V_per_m2": null}, "Fe": {"Vzz_1e21_V_per_m2": 3.99, "asymmetry": 0.0}, "Ru": {"Vzz_1e21_V_per_m2": 5.26, "asymmetry": 0.42, "Vzz_axis": "along c", "isotope": "101Ru", "quadrupole_coupling_size_MHz": 58.6, "highest_NQR_line_MHz": 17.0}}}, "ground_state": {"method": "r²SCAN", "program": "dft", "energy_above_hull_meV_per_atom": 104, "magnetic_order": "antiferromagnetic"}, "notes_on_the_results": {"notes": ["In 10²¹ V/m², Vzz comes out as +0.12 (asymmetry 0.00) at W. That isn't given as a value, since it changes much with the k-points.", "By Löwdin's projections, Ru's d orbitals hold 7.35 electrons, and dxy + dx²−y² − (dxz + dyz)/2 − dz² is −0.01, with z along the axis of Vzz. These counts move charge from anions to cations, so they compare only between sites with like neighbours, and to about 0.03 electron. A positive imbalance makes Vzz more positive, but uneven p orbitals, which aren't counted, often outweigh it.", "At Fe, a coarser mesh of k-points may change the gradient by up to a quarter, or by 0.04 × 10²¹ V/m² where it is small.", "The remaining notes are on the crystal's structure and ground state.", "Against the structure on which the magnetic orders were first compared, the lowest one's relaxation strains the crystal by up to 3.5%."]}, "run_times": {"this_property": ["r²SCAN single point with electric field gradients, 2 runs (8 atoms, spin-polarised): 26 s (1,664 k-points) and 62 s (3,630 k-points) on 16 vCPUs (AMD EPYC).", "r²SCAN single point (8 atoms, 1,872 k-points, spin-polarised): 40 s on 16 vCPUs (AMD EPYC).", "Together these used 34 vCPU-minutes."]}}